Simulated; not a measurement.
{"formula": "Li2CaIrCl8", "space_group": "P-1", "property": "refractive index and optical absorption", "method": {"name": "r²SCAN+rVV10 by independent particles, moved to HSE06's gap, without excitons, local fields, phonons or spin–orbit coupling", "program": "The DFT code (and the DFT code for the ground state's spin–orbit coupling)", "known_error": "We have no test on magnets, and in our tests on 54 other crystals with direct gaps over 1.2 eV, it missed the refractive index measured below the gap by 3% on average."}, "notes": ["Spin–orbit coupling, which is left out, may change the gap and this spectrum.", "The onsets share the error of HSE06's gap. In our one test on a magnet of a 4d or 5d metal HSE06's gap was about 2 eV wider than the measured one, and in 44 magnetic insulators of 3d metals it missed by 0.7 eV on average.", "The remaining notes are on the crystal's structure and ground state.", "Without a U, the gap in r²SCAN+rVV10 of a compound with moments on an open d shell can be several times too narrow.", "The magnetic orders were compared without spin–orbit coupling, which is strong on Ir, and can change which is lowest.", "r²SCAN+rVV10 can choose the wrong magnetic order, or give one to a crystal that really has none."], "caution": "Some of these results are doubtful; see the notes after them.", "values": {"refractive_index_at_long_wavelengths": 2.04, "electronic_permittivity": 4.16, "refractive_index_at_589_nm": 1.73, "refractive_index_at_589_nm_by_polarisation": {"at 12° from a": 1.38, "at 34° from b": 1.82, "at 8° from c": 1.98}, "birefringence_at_long_wavelengths": 0.294, "birefringence_at_589_nm": 0.605, "abbe_number": null, "onset_of_direct_absorption_at_1_per_μm_eV": 1.57, "onset_above_band_gap_eV": 0.05, "onset_of_direct_absorption_at_10_per_μm_eV": 1.7, "direct_absorption_at_589_nm_per_μm": 9.5, "efficiency_of_an_ideal_solar_cell_0.5_μm_thick_by_direct_absorption_percent": 28.8}, "structure": {"cell": {"a": 6.155, "b": 6.262, "c": 7.753, "alpha": 69.96, "beta": 88.2, "gamma": 79.17}, "sites": [["Li", "2i", 0.4601, 0.3337, 0.1929], ["Ca", "1a", 0, 0, 0], ["Ir", "1b", 0, 0, 0.5], ["Cl", "2i", 0.0793, 0.2625, 0.2139], ["Cl", "2i", 0.1282, 0.2214, 0.6472], ["Cl", "2i", 0.3512, 0.783, 0.5176], ["Cl", "2i", 0.4036, 0.7364, 0.0691]], "relaxed_in": "r²SCAN+rVV10", "starting_structure": "a calculated one from the Alexandria database"}, "ground_state": {"method": "r²SCAN+rVV10", "program": "The DFT code, and the DFT code for spin–orbit coupling, in r²SCAN's locally collinear form", "energy_above_hull_meV_per_atom": 43, "magnetic_order": "antiferromagnetic"}, "notes_on_the_results": {"notes": ["Every transition is moved up by 1.05 eV, which makes the least direct gap 1.55 eV, as in HSE06. That is also its band gap, to within 0.02 eV.", "The transition across r²SCAN+rVV10's least direct gap is forbidden or nearly so: its Kane energy 2|p|²/m is under 0.01 eV. No transition at that point up to 3.0 eV higher has a mean Kane energy of 1 eV.", "Some polarisation reaches 1 per μm at 1.55 eV, and at 1.74 eV all of them do, a spread of 0.19 eV. The first polarisation lies at 18° from a and the last nearly perpendicular to the ab plane, 79° apart. In between, the strongest absorption falls back to 0.99 per μm, at 1.62 eV.", "Up to 9 eV, the mean ε₂, smoothed by 0.1 eV, has peaks of 3.5 at 1.8 eV, 1.9 at 2.6 eV, 2.5 at 5.7 eV and 4.7 at 7.4 eV.", "Light of 589 nm lies above the direct gap, so the index there is the real part of a complex one, which we haven't tested and which can change fast with the wavelength. The mean index rises by 0.2075 from 656 to 486 nm, for an Abbe number of 3.5, which doesn't count, since the crystal absorbs at or near those wavelengths.", "The mean indices, the absorption, its onsets and the efficiency are from n and k averaged over the three principal polarisations, whose permittivities are the eigenvalues of the complex tensor. The electronic permittivity is the mean of those eigenvalues in the static limit, and so needn't be the mean index squared. At 589 nm the three polarisations have indices of 1.43, 1.79 and 1.97, and coefficients 4πk/λ of 26, 1.9 and 0.45 per μm. The principal polarisations aren't all linear here, so their indices differ from those of linear ones, which give the birefringence. The onsets that are given for single polarisations are for linear ones, which needn't be these. Where the polarisations differ much, a real film or powder can be far from their mean, depending on its grains' size and orientation.", "Sunlight (AM1.5G) offers 28.1 mA/cm² above the band gap of 1.53 eV, of which a film 500 nm thick on a mirror, with no reflection at its front, absorbs 25.5. With only the radiative loss of a perfect absorber with that gap, a film's efficiency would be 28.8%. That is as uncertain as the absorption near the edge.", "The shift exceeds the gap that it corrects, so the strength of the absorption near the edge is uncertain. Where that absorption is strong, the index is uncertain too, even at long wavelengths. In a magnet one shift for all transitions is crude, and those within an ion's own shell, which colour many such crystals, are missing. If p, d or f levels of Ir form a band edge, spin–orbit coupling mixes them, which can brighten a weak or forbidden transition, though not one that parity forbids, and can shrink the spread between polarisations.", "The remaining notes are on the crystal's structure and ground state.", "Spin–orbit coupling takes the ground state's largest spin moment from 0.49 to 0.26 μB.", "The two runs' gaps are 0.54 eV with the coupling and 0.48 eV without it, and the gap that is given adds that change to the ground state's own. The spins' common axis was held where it started, and another may be lower in energy.", "With spin–orbit coupling, Ir's spin density can point many ways within each atom, and r²SCAN has no unique form for that. The run with it takes the locally collinear form, which follows the spin's direction at each point. The gap and Ir's spin can depend strongly on that choice, and on the code. The projected form, which is the DFT code's default and takes only the spin along one axis, tends to give narrower gaps, and the multicollinear form wider ones. None is known to be the most accurate."]}, "run_times": {"this_property": ["HSE06 single point with band energies (24 atoms, 18 k-points, bands at 9 k-points, spin-polarised): 65 s on 32 vCPUs (Intel Xeon).", "r²SCAN+rVV10 single point with independent-particle optics (24 atoms, 72 k-points, 36-point k-mesh for the optics, 211 bands, k·p interpolation between the k-points, spin-polarised): 2.2 min on 16 vCPUs (Intel Xeon).", "r²SCAN+rVV10 single point with independent-particle optics (24 atoms, 72 k-points, 1 k-point for the optics, 50 empty bands, spin-polarised): 83 s on 16 vCPUs (Intel Xeon).", "Together these used 92 vCPU-minutes."]}}